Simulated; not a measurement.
{"formula": "Ti2MnFe3", "space_group": "P6_3/mmc", "property": "plasma frequency and Fermi velocity", "method": {"name": "r²SCAN", "program": "The DFT code and BoltzTraP2 26.3.1", "known_error": "In our tests on 28 metals, its plasma frequencies missed the measured ones by 13% in the median and were mostly too high, most of all in the magnets Fe and FeSn, at 1.7 and 2.6 times the measured."}, "notes": ["BoltzTraP2 interpolated the bands from 120 irreducible k-points. The sums over the Fermi surface are at 300 K, without spin–orbit coupling. The plasma frequency is Drude's, unscreened. All electrons are taken to have one mean free path λ, which isn't calculated. Correlations that make electrons heavier are left out.", "These are the figures of the magnetic order that is given, and can change much with that order.", "The remaining notes are on the crystal's structure and ground state.", "r²SCAN puts the magnetic metals Cr, Fe and Co too low in energy beside many of their compounds, so one that has been made can seem unstable, most of all where that element is among its competing phases.", "r²SCAN can give a metal moments that are too large, or that the real one lacks, and can choose the wrong order."], "values": {"plasma_frequency_eV": 2.54, "rms_fermi_velocity_1e5_m_per_s": 2.63, "resistivity_times_mean_free_path_1e-16_ohm_m2": 23.0, "lowest_plasma_frequency_eV": 2.52, "highest_plasma_frequency_eV": 2.59, "resistivity_times_mean_free_path_along_best_axis_1e-16_ohm_m2": 20.5, "resistivity_times_mean_free_path_along_worst_axis_1e-16_ohm_m2": 24.5, "spin_polarisation_of_current_percent": -9}, "structure": {"cell": {"a": 4.817, "c": 8.075}, "sites": [["Ti", "4f", "1/3", "2/3", 0.0634], ["Mn", "2a", 0, 0, 0], ["Fe", "6h", 0.8308, 0.6616, 0.25]], "relaxed_in": "r²SCAN", "starting_structure": "a calculated one from the Open Quantum Materials Database"}, "ground_state": {"method": "r²SCAN", "program": "dft", "energy_above_hull_meV_per_atom": 18, "magnetic_order": "ferrimagnetic"}, "notes_on_the_results": {"notes": ["The plasma frequency is 2.52 eV in the ab plane and 2.59 along c, with a root mean square of 2.54.", "The resistivity times λ is 24.5 × 10⁻¹⁶ Ω m² in the ab plane and 20.5 along c, with a harmonic mean of 23.0.", "The mean plasma frequency is 1.72 eV for the majority spin and 1.88 eV for the minority spin, which add in squares. In these sums the two spins have 0.33 and 0.16 states per eV and atom, with root-mean-square velocities of 2.15 and 3.42 × 10⁵ m/s. With one relaxation time, the current's spin polarisation is 9%, in favour of the minority spin."]}, "run_times": {"this_property": ["r²SCAN single point with band energies, 3 runs (12 atoms, 600 k-points, spin-polarised): from 18 s (bands at 56 k-points) to 36 s (bands at 320 k-points) on 16 vCPUs (AMD EPYC), summing to 75 s.", "BoltzTraP2, band interpolation and Boltzmann transport, 2 runs (12 atoms, 15 bands): 4 s (56 irreducible k-points) and 4 s (120 irreducible k-points) on 4 vCPUs (Intel Xeon).", "Together these used 21 vCPU-minutes."]}}